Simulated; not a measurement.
{"formula": "C13H17NO2S", "space_group": "P-1", "property": "effective masses", "method": {"name": "r²SCAN+rVV10 without spin–orbit coupling or phonons, as the bare bands' conductivity masses, averaged over each edge's carriers at 300 K", "program": "The DFT code and BoltzTraP2 26.3.1"}, "notes": ["A carrier's mass is the harmonic mean over directions.", "The distance to the next band is the least at one k-point, among the states within 0.1 eV of the edge.", "A density-of-states mass gives the effective density of states at 300 K, and can lie under the conductivity mass where a band isn't parabolic.", "Values are capped at 50 mₑ. A heavier mass is only rough, and the interpolation's noise can make it far too light.", "Coordinates of k are in the reciprocal axes of the conventional cell.", "The remaining notes are on the crystal's structure and ground state.", "In a crystal of molecules, the gap in r²SCAN+rVV10 was typically 35 to 45% narrower than by G₀W₀ in our tests."], "caution": "Some of these results are doubtful; see the notes after them.", "values": {"electron_mass_mₑ": 12, "electron_masses_by_direction_mₑ": {"at 14° from a": 5.9, "at 11° from [111]": 18, "at 2° from [01−1]": "over 50"}, "electron_density_of_states_mass_mₑ": 9.6, "effective_density_of_conduction_states_at_300_K_per_cm3": 7.5e+20, "conduction_bottom_at": "zone-boundary point k = (0, 0.5, 0)", "distance_to_the_next_conduction_band_eV": 0.05, "hole_mass_mₑ": 22, "hole_masses_by_direction_mₑ": {"at 23° from [111]": 9.5, "at 11° from [1−11]": 42, "at 23° from [10−1]": "over 50"}, "hole_density_of_states_mass_mₑ": 14, "effective_density_of_valence_states_at_300_K_per_cm3": 1.3e+21, "valence_top_at": "zone-boundary point k = (0, 0.5, −0.5)", "distance_to_the_next_valence_band_eV": 0.0}, "structure": {"cell": {"a": 7.101, "b": 8.842, "c": 10.703, "alpha": 100.85, "beta": 100.81, "gamma": 107.01}, "sites": [["C", "2i", 0.2006, 0.4291, 0.2177], ["C", "2i", 0.2028, 0.5776, 0.2898], ["C", "2i", 0.2224, 0.2493, 0.0128], ["C", "2i", 0.2289, 0.4109, 0.0907], ["C", "2i", 0.2313, 0.7126, 0.2361], ["C", "2i", 0.2398, 0.8745, 0.3125], ["C", "2i", 0.2592, 0.5468, 0.038], ["C", "2i", 0.259, 0.695, 0.1091], ["C", "2i", 0.2563, 0.0136, 0.5242], ["C", "2i", 0.258, 0.8655, 0.6869], ["C", "2i", 0.2579, 0.8969, 0.8298], ["C", "2i", 0.2765, 0.3227, 0.6501], ["C", "2i", 0.2832, 0.491, 0.6348], ["H", "2i", 0.0671, 0.1774, 0.953], ["H", "2i", 0.1197, 0.769, 0.6242], ["H", "2i", 0.1414, 0.2625, 0.68], ["H", "2i", 0.1447, 0.4846, 0.5659], ["H", "2i", 0.1269, 0.9313, 0.8454], ["H", "2i", 0.1803, 0.3255, 0.2607], ["H", "2i", 0.1869, 0.5928, 0.3895], ["H", "2i", 0.2687, 0.1768, 0.077], ["H", "2i", 0.2478, 0.7848, 0.8608], ["H", "2i", 0.2821, 0.8004, 0.0685], ["H", "2i", 0.2821, 0.5346, 0.9396], ["H", "2i", 0.2946, 0.5693, 0.7297], ["H", "2i", 0.3193, 0.2644, 0.9448], ["H", "2i", 0.3907, 0.8362, 0.6683], ["H", "2i", 0.4143, 0.5501, 0.6003], ["H", "2i", 0.3976, 0.9935, 0.8906], ["H", "2i", 0.4114, 0.3289, 0.7215], ["O", "2i", 0.2447, 0.9891, 0.2614], ["O", "2i", 0.2645, 0.0165, 0.6492], ["N", "2i", 0.2434, 0.8807, 0.4424], ["S", "2i", 0.2667, 0.2007, 0.49]], "relaxed_in": "r²SCAN+rVV10", "starting_structure": "a measured one from the Crystallography Open Database"}, "ground_state": {"method": "r²SCAN+rVV10", "program": "dft", "energy_above_hull_meV_per_atom": 155, "magnetic_order": "none"}, "notes_on_the_results": {"notes": ["The conduction band comes within 0.02 eV of its bottom at the zone-boundary point k = (0, 0.5, −0.5) too.", "Electrons, whose edge lies at the zone-boundary point k = (0, 0.5, 0): 5.91 mₑ at 14° from a, 18.1 at 11° from [111] and 55 at 2° from [01−1], with a harmonic mean of 12.4. Their band comes within 0.02 eV of that edge at the zone-boundary point k = (0, 0.5, −0.5), where the gap counts as direct. Their density-of-states mass, with all bands and valleys, is 9.64 mₑ. At the edge's own wavevector, the next band lies 0.24 eV higher. Among the states within 0.1 eV of the edge, that vertical distance falls to about 0.05 eV.", "Holes, whose edge lies at the zone-boundary point k = (0, 0.5, −0.5): 9.47 mₑ at 23° from [111], 42.1 at 11° from [1−11] and 140 at 23° from [10−1], with a harmonic mean of 22.0. Their density-of-states mass, with all bands and valleys, is 14.1 mₑ. At the edge's own wavevector, the next band lies 0.06 eV lower. Among the states within 0.1 eV of the edge, that vertical distance falls to zero.", "HSE06 puts the valence top at zone-boundary point k = (0.5, 0, −0.5), so the holes' masses may differ from these."], "on_the_method": {"known_error": "We have no test on crystals of molecules or on bands as narrow as its electrons' and holes', whose masses depend strongly on the functional, and whose real carriers often hop as small polarons."}}, "run_times": {"this_property": ["r²SCAN+rVV10 single point with band energies, 6 runs (68 atoms, 18 k-points): from 5 s (bands at 1 k-point) to 94 s (bands at 320 k-points) on 16 vCPUs, summing to 3.5 min.", "BoltzTraP2, band interpolation and Boltzmann transport (68 atoms, 8 bands, 303 irreducible k-points): 7 s on 4 vCPUs (AMD EPYC).", "Together these used 56 vCPU-minutes."]}}